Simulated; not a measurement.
{"formula": "La4IrSn2", "space_group": "C2/m", "property": "Mössbauer parameters", "of": {"nucleus": "119Sn"}, "method": {"name": "r²SCAN", "program": "dft", "known_error": "In our tests its isomer shifts missed 27 measured ones by 0.12 mm/s on average, and its splittings were typically a quarter off, and too large for tin(II)."}, "notes": ["The parameters are for atoms at rest. Velocities are for the γ ray of 23.87 keV. The splitting has the sign of eQVzz, for the excited level's tabulated quadrupole moment Q of −132 mb (Stone, IAEA, INDC(NDS)-0833, 2021).", "The isomer shift is against CaSnO₃ or SnO₂, from the density at the nucleus by a straight line that is fitted to the measured shifts of 27 sites. How well it ranks similar crystals hasn't been tested.", "Spin–orbit coupling is left out, which can move the gradients at and beside Ir and Sn. In our tests it moved some heavy elements' by next to nothing, and Bi's in Bi₂Se₃ by over half."], "values": {"sites": {"Sn": {"isomer_shift_mm_per_s": 1.94, "quadrupole_splitting_mm_per_s": -1.57, "Vzz_1e21_V_per_m2": 18.9, "asymmetry": 0.13, "Vzz_axis": "towards a neighbouring Sn"}}}, "structure": {"cell": {"a": 11.928, "b": 4.78, "c": 8.912, "beta": 120.32}, "sites": [["La", "4i", 0.0729, 0, 0.3451], ["La", "4i", 0.3252, 0, 0.9413], ["Ir", "2a", 0, 0, 0], ["Sn", "4i", 0.3622, 0, 0.3498]], "relaxed_in": "r²SCAN", "starting_structure": "a calculated one from the Alexandria database"}, "ground_state": {"method": "r²SCAN", "program": "dft", "energy_above_hull_meV_per_atom": 38, "magnetic_order": "none"}, "notes_on_the_results": {"notes": ["By Löwdin's projections, Sn's valence shell holds 1.40 s and 3.06 p electrons, of which the p orbital along the axis of Vzz holds 0.84 electrons, and the two across it 1.11 each on average. These counts move charge from anions to cations, so they compare only between sites with like neighbours, and to about 0.03 electron. In our tests such counts followed large changes of a gradient, but not always those of about 10%. In a few test crystals an s electron was worth about +3.6 mm/s of shift, and a p electron −0.4."]}, "run_times": {"this_property": ["r²SCAN single point with electric field gradients, 2 runs (7 atoms): 23 s (972 k-points) and 37 s (1,920 k-points) on 16 vCPUs (AMD EPYC).", "r²SCAN single point (7 atoms, 450 k-points): 18 s on 16 vCPUs (AMD EPYC).", "Together these used 21 vCPU-minutes."]}}